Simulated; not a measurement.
{"formula": "La2GeSi2", "space_group": "C2/m", "property": "plasma frequency and Fermi velocity", "method": {"name": "r²SCAN", "program": "The DFT code and BoltzTraP2 26.3.1", "known_error": "In our tests on 28 metals, its plasma frequencies missed the measured ones by 13% in the median and were mostly too high, most of all in the magnets Fe and FeSn, at 1.7 and 2.6 times the measured."}, "notes": ["BoltzTraP2 interpolated the bands from 707 irreducible k-points. The sums over the Fermi surface are at 300 K, without spin–orbit coupling. The plasma frequency is Drude's, unscreened. All electrons are taken to have one mean free path λ, which isn't calculated. Correlations that make electrons heavier are left out."], "values": {"plasma_frequency_eV": 2.46, "rms_fermi_velocity_1e5_m_per_s": 3.56, "resistivity_times_mean_free_path_1e-16_ohm_m2": 31.2, "lowest_plasma_frequency_eV": 2.29, "highest_plasma_frequency_eV": 2.75, "resistivity_times_mean_free_path_along_best_axis_1e-16_ohm_m2": 24.8, "resistivity_times_mean_free_path_along_worst_axis_1e-16_ohm_m2": 36.3}, "structure": {"cell": {"a": 11.234, "b": 4.399, "c": 10.86, "beta": 115.52}, "sites": [["La", "4i", 0.1056, 0, 0.4029], ["La", "4i", 0.2921, 0, 0.8602], ["Ge", "4i", 0.4405, 0, 0.1912], ["Si", "4i", 0.0231, 0, 0.9052], ["Si", "4i", 0.3896, 0, 0.3938]], "relaxed_in": "r²SCAN", "starting_structure": "a calculated one from the Alexandria database"}, "ground_state": {"method": "r²SCAN", "program": "dft", "energy_above_hull_meV_per_atom": 80, "magnetic_order": "none"}, "notes_on_the_results": {"notes": ["The plasma frequency is 2.75 eV at 3° from c, 2.32 at 3° from the normal to the bc plane and 2.29 along b, with a root mean square of 2.46. On their own k-mesh, these sums have 0.44 states per eV and atom at the Fermi level.", "The resistivity times λ is 24.8 × 10⁻¹⁶ Ω m² at 12° from c, 35.4 at 12° from the normal to the bc plane and 36.3 along b, with a harmonic mean of 31.2."]}, "run_times": {"this_property": ["r²SCAN single point with band energies, 5 runs (10 atoms, 200 k-points): from 11 s (bands at 112 k-points) to 21 s (bands at 707 k-points) on 16 vCPUs (AMD EPYC), summing to 81 s.", "BoltzTraP2, band interpolation and Boltzmann transport, 3 runs (10 atoms, 6 bands): from 3 s (112 irreducible k-points) to 4 s (707 irreducible k-points) on 4 vCPUs (Intel Xeon), summing to 10 s.", "Together these used 22 vCPU-minutes."]}}